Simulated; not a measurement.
{"formula": "SiAs", "space_group": "C2/m", "property": "effective masses", "method": {"name": "r²SCAN+rVV10 without spin–orbit coupling or phonons, as the bare bands' conductivity masses, averaged over each edge's carriers at 300 K", "program": "The DFT code and BoltzTraP2 26.3.1", "known_error": "In our tests against HSE06 with spin–orbit coupling, r²SCAN's mean masses were 8% off for the electrons of 12 semiconductors and 13% off for the holes of nine, which were mostly too light."}, "notes": ["A carrier's mass is the harmonic mean over directions.", "The distance to the next band is the least at one k-point, among the states within 0.1 eV of the edge.", "Coordinates of k are in the reciprocal axes of the conventional cell.", "The remaining notes are on the crystal's structure and ground state.", "The gap in r²SCAN+rVV10 is typically 20 to 30% too narrow, by our tests."], "values": {"electron_mass_mₑ": 0.4, "electron_masses_by_direction_mₑ": {"at 11° from the normal to the ab plane": 0.27, "along b": 0.41, "at 11° from a": 0.76}, "electron_mass_within_layers_mₑ": 0.34, "electron_density_of_states_mass_mₑ": 0.85, "effective_density_of_conduction_states_at_300_K_per_cm3": 2e+19, "conduction_bottom_at": "near k = (0.09, 0.34, −0.5)", "distance_to_the_next_conduction_band_eV": 0.01, "hole_mass_mₑ": 0.67, "hole_masses_by_direction_mₑ": {"along a": 0.32, "along b": 0.83, "normal to the ab plane": 8.7}, "hole_mass_within_layers_mₑ": 0.96, "hole_density_of_states_mass_mₑ": 1.8, "effective_density_of_valence_states_at_300_K_per_cm3": 6.1e+19, "valence_top_at": "near k = (1.02, 0.07, −0.07)", "distance_to_the_next_valence_band_eV": 0.38}, "structure": {"cell": {"a": 16.239, "b": 3.67, "c": 9.635, "beta": 107.09}, "sites": [["Si", "4i", 0.0665, 0, 0.0901], ["Si", "4i", 0.2629, 0, 0.7063], ["Si", "4i", 0.368, 0, 0.5854], ["As", "4i", 0.0384, 0, 0.3218], ["As", "4i", 0.3342, 0, 0.3284], ["As", "4i", 0.3496, 0, 0.9523]], "relaxed_in": "r²SCAN+rVV10", "starting_structure": "a calculated one from the Open Quantum Materials Database"}, "ground_state": {"method": "r²SCAN+rVV10", "program": "dft", "energy_above_hull_meV_per_atom": 0, "magnetic_order": "none"}, "run_times": {"this_property": ["r²SCAN+rVV10 single point with band energies, 5 runs (12 atoms, 36 k-points): from 8 s (bands at 69 k-points) to 30 s (bands at 320 k-points) on 16 vCPUs, summing to 1.7 min.", "r²SCAN+rVV10 single point with band energies (12 atoms, 36 k-points, bands at 2 k-points): 12 s on 4 vCPUs (AMD EPYC).", "BoltzTraP2, band interpolation and Boltzmann transport (12 atoms, 4 bands, 562 irreducible k-points): 5 s on 4 vCPUs (Intel Xeon).", "Together these used 28 vCPU-minutes."]}}